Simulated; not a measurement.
{"fragment": "Co(iPr-dad)2", "formula": "CoC16H32N4", "covered_by": "Co*, 9 in the cell, or 6.1 a nm²", "abbreviations": {"iPr-dad": "1,4-diisopropyl-1,4-diazabutadiene, C8H16N2"}, "face": "CoSi₂(111)", "about": "Part of a network of reactions for the thermal atomic layer deposition of CoSi2 on itself. The slab was cut from the crystal at rev-vdW-DF2's lattice (a = 5.349 Å), and is 10.7 Å thick, with its lowest 50% of atoms held and Si outermost. In rev-vdW-DF2 it had the lowest surface energy of 18 endings of 9 low-index faces that aren't polar, each in its smallest cell, at chemical potentials midway between those of the film's equilibria with its two neighbouring solids. In rev-vdW-DF2's tests of this slab with Cl, CO and an adatom, a finer k-mesh than the energies' moved an energy of adsorption by up to 0.02 eV (1.6%), a wider cell (where the site was the same) by 0.01 eV (1.2%), and more held layers by 0.09 eV (7.5%), where the percentages are of those energies' mean size.", "method": "Plane-wave PAW DFT in our DFT code. rev-vdW-DF2 made the structures and vibrations, from starts that learned potentials proposed, and r²SCAN+rVV10, optB88-vdW and RPBE are single points on those structures. optB88-vdW is close kin to rev-vdW-DF2, so their agreement shows little. RPBE has no dispersion, so it binds large fragments too weakly, to the slab and to each other. A star marks what is adsorbed. Energies are electronic, with no zero-point energy unless they say so. PET-MAD ran with D3 dispersion. The slab is Co48Si96, with its lowest 72 atoms held, in a cell of 1.49 nm² by 30 Å, with a dipole correction. Its k-mesh is 2×2 shifted for structures and 3×3 shifted for energies, which are extrapolated from a Gaussian smearing of 0.2 eV. Each energy had a search for lower electronic states. rev-vdW-DF2's also tested for a magnet, and the other methods have spin only where it found one. But r²SCAN+rVV10, which favours magnets, was tried with spin on this layer in any case. In a bond or a structure the slab's atoms are marked (s) and the layer's (l), and z is from the slab's highest atom under the layer alone. Atoms count as bonded within 1.22 times the sum of their covalent radii plus 0.1 Å, and hollows of different stacking aren't told apart. Wavenumbers are with the slab held still, so by the reduced mass the stretch of a bond to one of its atoms is too low, by up to about half where that atom is much the lighter. The layer is held still too, so the stretch of a heavy atom's bond to one of its light atoms can be several times too low. The layer serves as the surface. Its atoms stay near their places in the lowest arrangement found in which all touch the slab, and none of the slab's moves by over about 1.8 Å. Each energy is taken against that layer alone. Whatever the equation names is added to the whole layer. Whether such a layer would form, or last at a process's temperature, isn't tested here.", "the_layer_alone_in_rev-vdW-DF2": {"copies_by_their_bonds": {"Co to 3 Co and 4 Si": 9}}, "known_errors": ["Against 9 binding energies of H, O and small molecules on Ru, Rh and Ir, derived from measurements, the mean absolute error was 0.33 eV (29% of the mean size) in rev-vdW-DF2, 0.49 (43%) in r²SCAN+rVV10, 0.33 (29%) in optB88-vdW and 0.29 (25%) in RPBE. In rev-vdW-DF2, all of them were too strong. RPBE's error is mostly that of NH₃ and two alkanes, which it binds too weakly or not at all. In rev-vdW-DF2, 7 differences between them of over 0.2 eV (0.61 on average) were 25% off, and 100% had the right sign. So rev-vdW-DF2 missed our pass mark (0.2 eV and 25%, with differences under 50% off and 85% right in sign). Trends between faces are barely tested. No measured case had a halogen, a precursor or a large ligand, or was on Mo or a compound.", "In all 26 whole reactions that were checked against tabulated enthalpies (of metal halides, carbonyls and RuO₄), all four methods put the way from the gaseous precursor to the film too far uphill, by a mean 1.6 to 1.9 eV a molecule (47% to 57% of the mean size). Their spread doesn't show this error, and how it's shared among the steps is unknown.", "That check is of clean faces. Among spectators only two values were checked, water's binding among O on Ru and CO's barrier to burning among O on Rh (with 0.44 of a layer, against the measured 0.5), and the mean absolute error was 0.18 eV (20% of the mean size) in rev-vdW-DF2, 0.33 (37%) in r²SCAN+rVV10, 0.18 (21%) in optB88-vdW and 0.27 (30%) in RPBE. These are too few for a pass.", "A lower arrangement may exist. A fragment that is no step's reactant has seldom had such a start.", "Of 161 random states and tops on covered faces, a search twice as long from another seed found one lower by over 0.1 eV for 29 (18%), by 1.12 eV at most, and only a higher one for 25. It found one for 1 of the 2 that had none.", "In 14 random cases with no spin in the narrower cells, VASP's r²SCAN+rVV10 gave the saddles' heights over their two ends within 0.008 eV of this program's on average (1.0% of their mean size), and 0.04 eV at worst."], "search": "The learned potential PET-MAD relaxed 112 starts, and then 96 changes to the lowest. The starts brought the free molecule down onto the layer, and as that could bond its centre to the surface, 72 more were docked. Another learned potential relaxed the lowest again, with more starts. DFT relaxed 4 of the proposed structures.", "reaction": "Co(iPr-dad)2(g) → Co(iPr-dad)2*", "its_energy_eV": {"covered": {"rev-vdW-DF2": -3.51, "r²SCAN+rVV10": -3.25, "optB88-vdW": -3.43, "RPBE": 0.19, "range": "3.70 eV, 143% of their mean size (0.26 eV without RPBE)", "signs": "differ, but only by RPBE's"}, "clean": {"rev-vdW-DF2": -1.5, "r²SCAN+rVV10": -1.44, "optB88-vdW": -1.7, "RPBE": 0.4}}, "rise_from_the_clean_face_eV": {"rev-vdW-DF2": -2.01, "r²SCAN+rVV10": -1.8, "optB88-vdW": -1.73, "RPBE": -0.21, "range": "1.80 eV, 125% of their mean size (0.28 eV without RPBE)", "signs": "agree"}, "in_rev-vdW-DF2": {"bonded": "Co to 2 Co and 1 Si; N to 1 Co (×3); C to 1 Co (×3)", "bonded_on_the_clean_face": "no bond to the slab", "bonds_to_the_slab_Å": {"Co1–Si(s)": [2.41], "Co1–Co(l)": [2.52, 2.73], "N12–Co(l)": [1.94], "C13–Co(l)": [2.06], "C15–Co(l)": [1.97], "N17–Co(l)": [1.94], "N38–Co(l)": [1.93], "C39–Co(l)": [2.07]}, "own_bonds_Å": {"C2–C6": 1.53, "C6–C8": 1.52, "C6–N12": 1.47, "N12–C13": 1.36, "Co1–C15": 2.08, "C13–C15": 1.5, "Co1–H16": 1.67, "C15–H16": 1.19, "Co1–N17": 1.95, "C15–N17": 1.38, "N17–C18": 1.48, "C18–C20": 1.53, "C18–C24": 1.53, "C28–C32": 1.53, "C32–C34": 1.53, "Co1–N38": 1.91, "C32–N38": 1.49, "N38–C39": 1.41, "C39–C41": 1.43, "Co1–N43": 1.9, "C41–N43": 1.31, "N43–C44": 1.48, "C44–C46": 1.53, "C44–C50": 1.53}, "bader_charge_e": -0.64, "bader_charges_e": {"Co1": 0.66, "C2": 0.01, "C6": 0.36, "C8": 0.02, "N12": -1.02, "C13": 0.34, "C15": 0.22, "N17": -1.05, "C18": 0.35, "C20": 0.02, "C24": 0.02, "C28": -0.06, "C32": 0.34, "C34": 0.03, "N38": -0.99, "C39": 0.21, "C41": 0.55, "N43": -1.1, "C44": 0.33, "C46": 0.03, "C50": 0.01}, "work_function_eV": {"the_layer_alone": 4.77, "with_it": 3.38}, "wavenumbers_cm-1": "47 59 64 73 77 86 87 99 103 110 111 116 140 163 169 174 185 193 205 210 214 220 232 239 242 244 246 264 277 289 305 311 320 347 353 376 385 392 398 419 433 445 457 474 483 490 521 527 545 582 601 643 684 689 771 793 794 825 848 849 863 880 885 895 900 903 907 917 919 923 926 956 977 1033 1040 1078 1086 1088 1097 1109 1109 1112 1115 1128 1140 1145 1147 1153 1220 1240 1265 1273 1276 1283 1284 1301 1306 1317 1320 1321 1339 1344 1344 1345 1348 1351 1362 1364 1375 1390 1402 1408 1416 1420 1422 1425 1427 1432 1438 1441 1442 1443 1448 1452 1499 1524 1623 2146 2633 2797 2834 2874 2875 2921 2923 2923 2939 2942 2945 2948 2950 2963 2971 2986 2987 2991 2995 2996 3001 3008 3011 3011 3011 3015 3016 3017 3024 3035 3061", "structure_Å": "Co1 0.00 0.00 2.08; C2 -3.59 5.05 3.29; H3 -4.18 4.14 3.47; H4 -3.85 5.77 4.08; H5 -3.90 5.48 2.32; C6 -2.08 4.79 3.30; H7 -1.81 4.38 4.30; C8 -1.30 6.10 3.14; H9 -1.49 6.77 3.98; H10 -0.22 5.91 3.05; H11 -1.62 6.62 2.21; N12 -1.57 3.80 2.34; C13 -2.27 2.66 2.11; H14 -3.32 2.56 2.44; C15 -1.58 1.34 1.93; H16 -0.42 1.61 1.98; N17 -1.93 0.08 2.35; C18 -2.86 -0.24 3.46; H19 -2.66 -1.30 3.71; C20 -4.33 -0.15 3.05; H21 -4.54 -0.81 2.20; H22 -4.62 0.87 2.76; H23 -4.97 -0.45 3.90; C24 -2.53 0.60 4.69; H25 -3.10 0.23 5.56; H26 -1.46 0.54 4.93; H27 -2.79 1.66 4.54; C28 -1.37 -3.26 2.61; H29 -1.35 -4.19 1.98; H30 -1.83 -2.41 2.07; H31 -2.03 -3.52 3.45; C32 0.04 -2.90 3.07; H33 0.70 -3.77 2.89; C34 0.08 -2.58 4.56; H35 1.10 -2.33 4.88; H36 -0.27 -3.44 5.15; H37 -0.57 -1.72 4.79; N38 0.65 -1.78 2.31; C39 2.05 -1.73 2.40; H40 2.59 -2.63 2.71; C41 2.57 -0.44 2.74; H42 3.62 -0.30 3.00; N43 1.70 0.54 2.73; C44 2.08 1.93 3.07; H45 1.86 2.53 2.16; C46 1.19 2.44 4.20; H47 0.12 2.39 3.94; H48 1.42 3.50 4.41; H49 1.36 1.85 5.12; C50 3.55 2.12 3.42; H51 3.74 3.19 3.58; H52 4.22 1.78 2.62; H53 3.81 1.59 4.36; Si(s) 0.32 0.13 -0.31; Co(l) 1.27 -1.82 0.48; Co(l) -1.89 0.13 0.42; Co(l) -1.91 3.79 0.43"}, "notes": ["Co(iPr-dad)2* is bound differently on the clean face (no bond to the slab), so the two faces' values are of unlike states."], "doubts": ["Some of these results are doubtful; see the notes after them."], "notes_on_the_results": {"doubts": ["Co(iPr-dad)2* has a moment in r²SCAN+rVV10 that differs from rev-vdW-DF2's by over 2 μB, so that energy may include the slab's own magnetism.", "The layer alone has a moment in r²SCAN+rVV10 that differs from rev-vdW-DF2's by over 2 μB, so that energy may include the slab's own magnetism."]}, "run_times": ["a search for a fragment's layers with the learned potential PET-MAD (179 atoms): 6,278 s on 16 vCPUs (AMD EPYC).", "anneals by molecular dynamics, and relaxations with a learned potential, and not DFT (153 atoms): 101 s on one shared H100.", "relaxations with a learned potential, and not DFT, 2 runs (153 to 206 atoms): 1 to 70 s each on one shared H100.", "rev-vdW-DF2 relaxation of a slab in our DFT code, 8 runs (153 to 206 atoms): 255 to 980 s each on 16 vCPUs (AMD EPYC, Intel Xeon).", "rev-vdW-DF2 single point on a slab in our DFT code, with a search for lower electronic states, 3 runs (153 atoms): 82 to 1,539 s each on 16 vCPUs (AMD EPYC, Intel Xeon).", "a search for a fragment's poses with the learned potential PET-MAD (206 atoms): 4,045 s on 16 vCPUs (Intel Xeon).", "r²SCAN+rVV10 single point on a slab in our DFT code, with a search for lower electronic states (153 atoms): 297 s on 16 vCPUs (AMD EPYC).", "optB88-vdW single point on a slab in our DFT code, with a search for lower electronic states (153 atoms): 361 s on 16 vCPUs (Intel Xeon).", "RPBE single point on a slab in our DFT code, with a search for lower electronic states (153 atoms): 279 s on 16 vCPUs (Intel Xeon).", "r²SCAN+rVV10 single point on a slab in our DFT code, with a search for lower electronic states, 3 runs (153 to 206 atoms): 230 to 1,305 s each on 32 vCPUs (AMD EPYC).", "rev-vdW-DF2 single point on a slab in our DFT code, with a search for lower electronic states, 2 runs (206 atoms): 480 to 759 s each on 32 vCPUs (AMD EPYC, Intel Xeon).", "rev-vdW-DF2 force constants of an adsorbate by finite differences in our DFT code, 9 runs (206 atoms): 1,201 to 2,876 s each on 16 vCPUs (AMD EPYC, Intel Xeon).", "optB88-vdW single point on a slab in our DFT code, with a search for lower electronic states (206 atoms): 72 s on 32 vCPUs (AMD EPYC).", "RPBE single point on a slab in our DFT code, with a search for lower electronic states (206 atoms): 69 s on 32 vCPUs (AMD EPYC)."]}